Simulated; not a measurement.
{"formula": "BaZrS3", "space_group": "Pm-3m", "property": "dielectric response", "method": {"name": "r²SCAN perturbation theory for the field, and r²SCAN+rVV10 finite displacements for the vibrations, at 0 K", "program": "dft", "known_error": "In our tests against measurements, in r²SCAN, electronic permittivities over 5, in transition metals' compounds, were typically 16% too high (12 crystals), and static ones over 40 were from 6 to 130% too high, the largest worst (8, mostly measured at room temperature)."}, "notes": ["In our tests on crystals that have gaps under 1.5 eV and no Pb or Bi, the electronic permittivity was up to 40% off.", "The indices and the reflectance, at normal incidence, hold well below the gap and above the vibrations, and the polarisability is by Clausius and Mossotti's relation.", "Tensors have x along a and y in the plane of a and b, and a Born tensor is that of the atom at its site's listed position, with a row for each direction of the field.", "The listed frequencies are harmonic, at Γ and transverse, with each degenerate set given once. Stability away from Γ wasn't calculated."], "caution": "Some of these results are doubtful; see the notes after them.", "structure": {"cell": {"a": 5.013}, "sites": [["Ba", "1a", 0, 0, 0], ["Zr", "1b", 0.5, 0.5, 0.5], ["S", "3c", 0, 0.5, 0.5]], "relaxed_in": "r²SCAN+rVV10", "starting_structure": "a calculated one from the Alexandria database"}, "values": {"static_permittivity": 228, "electronic_permittivity": 8.58, "ionic_permittivity": 220, "refractive_index": 2.93, "principal_refractive_indices": [2.93, 2.93, 2.93], "birefringence": 0.0, "reflectance_below_the_gap": 0.241, "electronic_polarisability_Å3_per_formula_unit": 21.6, "static_permittivity_tensor": [[228, 0, 0], [0, 228, 0], [0, 0, 228]], "electronic_permittivity_tensor": [[8.58, 0, 0], [0, 8.58, 0], [0, 0, 8.58]], "born_charges_e": [{"site": "Ba", "mean": 2.88}, {"site": "Zr", "mean": 8.07}, {"site": "S", "mean": -3.65, "tensor": [[-6.5, 0, 0], [0, -2.23, 0], [0, 0, -2.23]]}], "infrared_active_frequencies_cm-1": [43, 62, 337], "permittivity_that_each_adds": [169, 47.4, 3.92], "other_optical_frequencies_cm-1": [76], "highest_polar_longitudinal_frequency_cm-1": 435}, "measured": ["Measured on BaZrS3 (distorted perovskite (GdFeO3 type), Pnma): static permittivity 80 (single crystal, impedance spectroscopy)."], "ground_state": {"method": "r²SCAN+rVV10", "program": "dft", "energy_above_hull_meV_per_atom": 36, "magnetic_order": "none"}, "notes_on_the_results": {"notes": ["The least direct gap is only 1.19 eV in r²SCAN+rVV10, whose gaps are usually too narrow, so the electronic permittivity and the figures that grow with it may be too large. In our tests r²SCAN's ε∞ was 7% above measurement in GaAs, but 29% in Cu₂O, whose band edge has d states.", "Of the 220 that the ions add to the mean permittivity, 169 comes from the vibration at 43 cm⁻¹ (kinetic energy 63% S and 37% Ba) and 47.4 from that at 62 cm⁻¹ (66% Zr, 21% Ba and 13% S). The polar vibrations' mean frequency, weighted by what each adds and taken over inverse squares, is 46 cm⁻¹.", "The lowest optical vibration's kinetic energy is 63% S and 37% Ba, and the highest one's 94% S.", "The structure's symmetry forbids piezoelectricity.", "The remaining notes are on the crystal's structure and ground state.", "The crystal's relaxation began in space group Amm2 with 5 atoms in the primitive cell, and ended within 0.03 Å of the higher symmetry of space group Pm-3m.", "The crystal lies 36 meV per atom above another structure of this formula, one from the Materials Project in space group Pnma.", "At its size, the gap in r²SCAN+rVV10 is typically 20 to 40% too narrow, by our tests, and can be under half the real one."]}, "run_times": {"this_property": ["r²SCAN+rVV10 finite-difference Γ-point phonons with their ground state, 2 runs (5 atoms): 77 s (700 k-points) and 1.7 min (180 k-points) on 16 vCPUs (Intel Xeon).", "r²SCAN DFPT permittivity and Born charges with their ground state (5 atoms, 180 k-points, further k-points of its own for the field's response): 25 s on 16 vCPUs (Intel Xeon).", "Together these used 54 vCPU-minutes."]}}